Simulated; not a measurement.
{"formula": "Na3Bi2ScSe6", "space_group": "C2/m", "property": "relaxed structure and formation energy", "method": {"name": "r²SCAN+rVV10", "program": "dft"}, "notes": ["A learned potential took the relaxation's first steps, and DFT finished it. No distortion of lower symmetry was looked for, except any that an order of spins or orbitals brings, so the crystal may be unstable against one.", "The values with spin–orbit coupling rest on a further run, with no atom moved. All the others leave it out. In our tests on four compounds of Pb, formation energies lay 0.12 eV per atom below measured enthalpies on average without the coupling, and 0.03 below with it.", "The hull is built from a list of measured and predicted phases of these elements, in the same method. Most of those were relaxed by a learned potential and then loosely by DFT, which in a few left the potential's cell as it was.", "In our tests the cohesive energies of 22 transition metals missed by 0.4 eV per atom on average, and a compound carries its elements' errors in proportion.", "Without spin–orbit coupling, which lowers free atoms of Tl, Pb, Bi and Po, the cohesive energy is too high.", "A label such as Na1 counts that element's sites, in the structure's order.", "The formation energy is relative to bcc Na, rhombohedral Bi, hcp Sc (ferromagnetic in r²SCAN+rVV10, unlike the real metal; the moments lower that metal by about 40 meV per Sc atom) and trigonal Se.", "Our list of phases has no other structure of this formula, so none was compared.", "Without spin–orbit coupling, the gap in r²SCAN+rVV10 of a compound of Pb, Bi or Po can be far wider than the real one, as it is in PbTe and Bi₂Te₃.", "With spin–orbit coupling a gap in r²SCAN+rVV10 is usually too narrow, so it needn't be nearer the real one than the gap without."], "structure": {"cell": {"a": 7.114, "b": 12.331, "c": 7.287, "beta": 109.09}, "sites": [["Na", "2a", 0, 0, 0], ["Na", "4g", 0, 0.3252, 0], ["Bi", "4h", 0, 0.1654, 0.5], ["Sc", "2d", 0, 0.5, 0.5], ["Se", "4i", 0.2646, 0, 0.7342], ["Se", "8j", 0.2349, 0.3429, 0.733]], "relaxed_in": "r²SCAN+rVV10", "before_relaxation": {"source": "a calculated one from the Alexandria database", "space_group": "C2/m", "cell": {"a": 7.192, "b": 12.474, "c": 7.43, "beta": 108.98}, "sites": [["Na", "2a", 0, 0, 0], ["Na", "4g", 0, 0.3249, 0], ["Bi", "4h", 0, 0.1653, 0.5], ["Sc", "2d", 0, 0.5, 0.5], ["Se", "4i", 0.2639, 0, 0.7302], ["Se", "8j", 0.2333, 0.3432, 0.7293]]}}, "values": {"formation_energy_eV_per_atom": -1.179, "energy_above_hull_meV_per_atom": 9, "cohesive_energy_eV_per_atom": 3.59, "band_gap_eV": 1.94, "gap_is_direct": false, "least_direct_gap_eV": 2.21, "density_g_per_cm3": 5.53, "volume_Å3_per_atom": 25.17, "magnetic_order": "none", "formation_energy_with_spin_orbit_eV_per_atom": -1.127, "band_gap_with_spin_orbit_eV": 1.38, "least_direct_gap_with_spin_orbit_eV": 1.65, "dimensions_of_bonding": 3, "is_polar": false, "nearest_neighbours_Å": {"Sc–Se": 2.75, "Bi–Se": 2.92, "Na–Se": 2.95}, "neighbours": {"Na1": "6 Se (4 at 2.95 and 2 at 3.11 Å) [NaSe₆ octahedron, angles 82 to 98°]", "Na2": "6 Se (2 at 2.96, 2 at 3.01 and 2 at 3.04 Å) [NaSe₆ octahedron, angles 81 to 96°]", "Bi": "6 Se (4 at 2.92 and 2 at 2.93 Å) [BiSe₆ octahedron, angles 84 to 93°]", "Sc": "6 Se at 2.75 Å [ScSe₆ octahedron]", "Se1": "1 Sc at 2.75 Å, 2 Bi at 2.92 Å and 3 Na (2 at 3.01 and 1 at 3.11 Å)", "Se2": "1 Sc at 2.75 Å, 2 Bi at 2.92 and 2.93 Å and 3 Na (1 at 2.95, 1 at 2.96 and 1 at 3.04 Å)"}, "lowest_mixture_of_other_formulas": [{"formula": "NaBiSe2", "space_group": "R-3m", "share_of_atoms": 0.667, "formation_energy_eV_per_atom": -0.859, "structure_is_from": "the Materials Project"}, {"formula": "NaScSe2", "space_group": "R-3m", "share_of_atoms": 0.333, "formation_energy_eV_per_atom": -1.847, "structure_is_by_analogy": true}], "energy_above_that_mixture_meV_per_atom": 9}, "notes_on_the_results": {"notes": ["Through its 6 Se, each Na shares edges with 6 Na, 4 Bi and 2 Sc, and corners with 4 Bi and 2 Sc. Through its 6 Se, Bi shares edges with 6 Na, 3 Bi and 3 Sc, and corners with 6 Na. Through its 6 Se, Sc shares edges with 6 Na and 6 Bi, and corners with 6 Na.", "No moments survive from a start with parallel spins.", "The band gap is indirect, from the zone-boundary point k = (0, 1, 0) to a point near k = (0, 0, 0.25). The least direct gap lies at a point near k = (0.06, 0, 0.18). Here k is in the reciprocal axes of the conventional cell."], "on_the_method": {"known_error": "On compounds with a large volume per atom in our tests, it missed measured formation enthalpies by 0.06 eV per atom and volumes by 1.7% on average. Its competing phases and elements may have used any of our builds. Put on one zero, their energies agreed within 0.13 meV per atom in nine of ten, but about one magnetic run in fifty ended in another state."}}, "run_times": {"relaxation_and_ground_state": ["The learned potential PET-MAD, first guess at the structure, which DFT may not use (12 atoms): 13 s on 4 vCPUs (AMD EPYC).", "r²SCAN+rVV10 single point, 2 runs (12 atoms): 12 s (3×3×3 k-mesh) and 29 s (40 k-points, spin-polarised) on 4 vCPUs (Intel Xeon).", "r²SCAN+rVV10 single point (12 atoms, 135 k-points): 19 s on 16 vCPUs (AMD EPYC).", "r²SCAN+rVV10 relaxation (12 atoms, 40 k-points, 5 steps): 8 s on 16 vCPUs (Intel Xeon).", "r²SCAN+rVV10 single point with band energies (12 atoms, 36 k-points, bands at 80 k-points): 14 s on 16 vCPUs (Intel Xeon).", "r²SCAN+rVV10 single point with band energies (12 atoms, 36 k-points, bands at 22 k-points): 24 s on 4 vCPUs (Intel Xeon).", "r²SCAN+rVV10+SOC single point with band energies, 2 runs (12 atoms, 3×3×3 k-mesh): 13 s (bands at 11 k-points) and 19 s (with a search for the band edges over many further k-points) on 16 vCPUs (Intel Xeon).", "Together these used 25 vCPU-minutes."]}}